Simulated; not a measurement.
{"material": "amorphous Al₀.₆Mg₀.₄O₀.₉₅N₀.₂₄ on 4H-SiC", "family": "amorphous insulators on GaN and silicon carbide", "design": {"channel": "4H-SiC", "host": "Al", "guest": "Mg", "share": 0.4, "nitrogen": 0.2}, "what": "one periodic stack of amorphous Al₀.₆Mg₀.₄O₀.₉₅N₀.₂₄ and 4H-SiC(0001), with two interfaces", "formula": "Al33Mg22C120H24N15O61Si120", "method": "Quenched from the melt with the learned potential PET-MAD, and partly relaxed in r²SCAN with the channel's inner planes held. The barriers use this stack's line-up, HSE06 edges for the channel, and dielectric-dependent PBE0 edges for the vibrating glass. The channel is two mirrored halves, whose backs are capped with hydrogen and face each other across a gap.", "check_against_measurements": {"summary": "Barriers for holes were compared with 18 photoemission values from three groups, mostly of simple oxides on GaN. A change of insulator within one group's values was 0.63 eV off, against 1.03 eV for predicting no change, but among the metal oxides alone it was hardly better than predicting no change. Barriers for electrons failed the same check (1.6 eV off, no better than no change), and oxynitrides, the interface's own dipole and the other properties are unchecked.", "properties": {"barrier for holes": {"bar": "missed, with an error in a change of 0.63 eV, where 0.5 was allowed and predicting no change gives 1.03", "least_change_taken_as_resolved": "0.65 eV"}}, "failed": {"barrier for electrons": "an error in a change of 1.63 eV, against a bar of 0.50 and 1.60 for predicting no change"}}, "known_limit": "Against 12 measured cases on GaN and SiC, ten of this method's conduction edges were within about 0.8 eV, as often high as low. MgO's was about 3 eV too low, and that of an oxide of Al and Ti 1.5 eV too high. So a change in the barrier for electrons between insulators was no better than predicting none.", "caveats": ["By our own rule, a cell is partly crystallised if its cations' strongest Bragg peak is over half a perfect crystal's. Glassy ones have 0.15 to 0.4 of it, and some lie between.", "The hybrid's gaps of these glasses can miss those of real films by about 2 eV either way. Silica's is 9.9 eV against a measured 8.9 (Afanas'ev and Stesmans, 2000), and MgO's barriers on GaN are 2.3 eV for holes and 0.1 for electrons, against a measured 1.2 and 2.8 (Supardan and colleagues, 2019)."], "against_photoemission": "This very pair wasn't compared. In the check's Al₂O₃ on 4H-SiC, the insulator's conduction edge over the channel's valence edge is 0.82 eV below one group's measured value, and the barrier for holes is 0.71 eV above one group's measured value. Nitrogen moves the valence edge, and this design may miss by another amount.", "quench_ps": 13.8, "partly_crystallised": false, "strongest_bragg_peak_of_the_cations": 0.201, "barriers_ev": {"electrons": 0.356, "holes": 1.79}, "r2scan_gap_at_one_k_point_ev": 2.895, "largest_force_left_ev_angstrom": 0.072, "structure_from_learned_potential": {"lattice_angstrom": [[9.228, 5.328, 0.0], [-9.228, 5.328, 0.0], [0.0, 0.0, 44.929]], "sites_fractional": [["Si", 0.0024, 0.5023, 0.609], ["Si", 0.1715, 0.836, 0.6087], ["Si", 0.006, 0.003, 0.6097], ["Si", 0.169, 0.3329, 0.6106], ["Si", 0.3346, 0.6634, 0.6098], ["Si", 0.3383, 0.1681, 0.6114], ["Si", 0.5088, 0.5009, 0.6121], ["Si", 0.671, 0.8374, 0.61], ["Si", 0.5003, 0.9986, 0.6123], ["Si", 0.6726, 0.3381, 0.6095], ["Si", 0.8394, 0.6745, 0.6079], ["Si", 0.8414, 0.1707, 0.6109], ["C", 0.1699, 0.6665, 0.596], ["C", 0.3384, 0.0026, 0.5957], ["C", 0.1712, 0.1695, 0.5961], ["C", 0.3386, 0.4987, 0.5977], ["C", 0.501, 0.8323, 0.597], ["C", 0.5049, 0.3356, 0.5966], ["C", 0.6682, 0.6686, 0.5961], ["C", 0.8376, 0.0035, 0.5961], ["C", 0.671, 0.168, 0.5978], ["C", 0.8376, 0.5044, 0.5957], ["C", 0.0048, 0.837, 0.5948], ["C", 0.0043, 0.3362, 0.5961], ["Si", 0.1673, 0.6667, 0.5537], ["Si", 0.3345, 0.001, 0.5541], ["Si", 0.1674, 0.167, 0.5542], ["Si", 0.3346, 0.4994, 0.5544], ["Si", 0.4998, 0.8332, 0.5543], ["Si", 0.5004, 0.3335, 0.5543], ["Si", 0.6661, 0.6666, 0.5539], ["Si", 0.8341, 0.0009, 0.554], ["Si", 0.6669, 0.1664, 0.5547], ["Si", 0.8339, 0.5006, 0.5535], ["Si", 0.0009, 0.8345, 0.5533], ["Si", 0.0006, 0.3333, 0.5539], ["C", 0.1667, 0.5, 0.54], ["C", 0.3333, 0.8333, 0.54], ["C", 0.1667, 1.0, 0.54], ["C", 0.3333, 0.3333, 0.54], ["C", 0.5, 0.6667, 0.54], ["C", 0.5, 0.1667, 0.54], ["C", 0.6667, 0.5, 0.54], ["C", 0.8333, 0.8333, 0.54], ["C", 0.6667, 1.0, 0.54], ["C", 0.8333, 0.3333, 0.54], ["C", 0.0, 0.6667, 0.54], ["C", 0.0, 0.1667, 0.54], ["Si", 0.1667, 0.5, 0.4979], ["Si", 0.3333, 0.8333, 0.4979], ["Si", 0.1667, 1.0, 0.4979], ["Si", 0.3333, 0.3333, 0.4979], ["Si", 0.5, 0.6667, 0.4979], ["Si", 0.5, 0.1667, 0.4979], ["Si", 0.6667, 0.5, 0.4979], ["Si", 0.8333, 0.8333, 0.4979], ["Si", 0.6667, 1.0, 0.4979], ["Si", 0.8333, 0.3333, 0.4979], ["Si", 0.0, 0.6667, 0.4979], ["Si", 0.0, 0.1667, 0.4979], ["C", 0.1667, 0.6667, 0.4838], ["C", 0.3333, 0.0, 0.4838], ["C", 0.1667, 0.1667, 0.4838], ["C", 0.3333, 0.5, 0.4838], ["C", 0.5, 0.8333, 0.4838], ["C", 0.5, 0.3333, 0.4838], ["C", 0.6667, 0.6667, 0.4838], ["C", 0.8333, 0.0, 0.4838], ["C", 0.6667, 0.1667, 0.4838], ["C", 0.8333, 0.5, 0.4838], ["C", 0.0, 0.8333, 0.4838], ["C", 0.0, 0.3333, 0.4838], ["Si", 0.1667, 0.6667, 0.4418], ["Si", 0.3333, 0.0, 0.4418], ["Si", 0.1667, 0.1667, 0.4418], ["Si", 0.3333, 0.5, 0.4418], ["Si", 0.5, 0.8333, 0.4418], ["Si", 0.5, 0.3333, 0.4418], ["Si", 0.6667, 0.6667, 0.4418], ["Si", 0.8333, 0.0, 0.4418], ["Si", 0.6667, 0.1667, 0.4418], ["Si", 0.8333, 0.5, 0.4418], ["Si", 0.0, 0.8333, 0.4418], ["Si", 0.0, 0.3333, 0.4418], ["C", 1.0, 0.5, 0.4279], ["C", 0.1667, 0.8333, 0.4279], ["C", 0.0, 0.0, 0.4279], ["C", 0.1667, 0.3333, 0.4279], ["C", 0.3333, 0.6667, 0.4279], ["C", 0.3333, 0.1667, 0.4279], ["C", 0.5, 0.5, 0.4279], ["C", 0.6667, 0.8333, 0.4279], ["C", 0.5, 1.0, 0.4279], ["C", 0.6667, 0.3333, 0.4279], ["C", 0.8333, 0.6667, 0.4279], ["C", 0.8333, 0.1667, 0.4279], ["Si", 1.0, 0.5, 0.3858], ["Si", 0.1667, 0.8333, 0.3858], ["Si", 0.0, 0.0, 0.3858], ["Si", 0.1667, 0.3333, 0.3858], ["Si", 0.3333, 0.6667, 0.3858], ["Si", 0.3333, 0.1667, 0.3858], ["Si", 0.5, 0.5, 0.3858], ["Si", 0.6667, 0.8333, 0.3858], ["Si", 0.5, 1.0, 0.3858], ["Si", 0.6667, 0.3333, 0.3858], ["Si", 0.8333, 0.6667, 0.3858], ["Si", 0.8333, 0.1667, 0.3858], ["C", 0.1667, 0.6667, 0.3717], ["C", 0.3333, 0.0, 0.3717], ["C", 0.1667, 0.1667, 0.3717], ["C", 0.3333, 0.5, 0.3717], ["C", 0.5, 0.8333, 0.3717], ["C", 0.5, 0.3333, 0.3717], ["C", 0.6667, 0.6667, 0.3717], ["C", 0.8333, 0.0, 0.3717], ["C", 0.6667, 0.1667, 0.3717], ["C", 0.8333, 0.5, 0.3717], ["C", 0.0, 0.8333, 0.3717], ["C", 0.0, 0.3333, 0.3717], ["H", 0.1667, 0.6667, 0.3479], ["H", 0.3333, 0.0, 0.3479], ["H", 0.1667, 0.1667, 0.3479], ["H", 0.3333, 0.5, 0.3479], ["H", 0.5, 0.8333, 0.3479], ["H", 0.5, 0.3333, 0.3479], ["H", 0.6667, 0.6667, 0.3479], ["H", 0.8333, 0.0, 0.3479], ["H", 0.6667, 0.1667, 0.3479], ["H", 0.8333, 0.5, 0.3479], ["H", 0.0, 0.8333, 0.3479], ["H", 0.0, 0.3333, 0.3479], ["Si", 0.9978, 0.5024, 0.0], ["Si", 0.1645, 0.8358, 0.0007], ["Si", 0.0008, 0.0038, 0.9992], ["Si", 0.1617, 0.3336, 0.9999], ["Si", 0.3305, 0.6662, 0.9999], ["Si", 0.3305, 0.1722, 0.9997], ["Si", 0.4966, 0.5058, 0.0006], ["Si", 0.6656, 0.8413, 0.9992], ["Si", 0.496, 0.0049, 0.0011], ["Si", 0.662, 0.3379, 0.9987], ["Si", 0.8306, 0.6733, 0.9993], ["Si", 0.832, 0.1721, 0.9998], ["C", 0.1658, 0.6692, 0.0137], ["C", 0.3306, 0.004, 0.0138], ["C", 0.165, 0.1691, 0.0143], ["C", 0.3297, 0.5023, 0.0144], ["C", 0.4969, 0.8364, 0.0129], ["C", 0.4972, 0.3375, 0.0141], ["C", 0.6646, 0.6737, 0.0133], ["C", 0.8329, 0.004, 0.0132], ["C", 0.6636, 0.1705, 0.0136], ["C", 0.831, 0.5039, 0.0127], ["C", 0.9989, 0.8363, 0.0139], ["C", 0.9967, 0.3366, 0.0142], ["Si", 0.1665, 0.6667, 0.0561], ["Si", 0.3329, 0.001, 0.0562], ["Si", 0.1666, 0.1672, 0.056], ["Si", 0.3325, 0.5001, 0.0562], ["Si", 0.4996, 0.8335, 0.0559], ["Si", 0.4993, 0.3339, 0.056], ["Si", 0.6666, 0.6683, 0.0558], ["Si", 0.8335, 0.0005, 0.0557], ["Si", 0.6662, 0.1677, 0.0559], ["Si", 0.8328, 0.5005, 0.0555], ["Si", 0.9998, 0.8339, 0.056], ["Si", 0.9993, 0.3337, 0.056], ["C", 0.1667, 0.5, 0.0699], ["C", 0.3333, 0.8333, 0.0699], ["C", 0.1667, 1.0, 0.0699], ["C", 0.3333, 0.3333, 0.0699], ["C", 0.5, 0.6667, 0.0699], ["C", 0.5, 0.1667, 0.0699], ["C", 0.6667, 0.5, 0.0699], ["C", 0.8333, 0.8333, 0.0699], ["C", 0.6667, 1.0, 0.0699], ["C", 0.8333, 0.3333, 0.0699], ["C", 0.0, 0.6667, 0.0699], ["C", 0.0, 0.1667, 0.0699], ["Si", 0.1667, 0.5, 0.1121], ["Si", 0.3333, 0.8333, 0.1121], ["Si", 0.1667, 1.0, 0.1121], ["Si", 0.3333, 0.3333, 0.1121], ["Si", 0.5, 0.6667, 0.1121], ["Si", 0.5, 0.1667, 0.1121], ["Si", 0.6667, 0.5, 0.1121], ["Si", 0.8333, 0.8333, 0.1121], ["Si", 0.6667, 1.0, 0.1121], ["Si", 0.8333, 0.3333, 0.1121], ["Si", 0.0, 0.6667, 0.1121], ["Si", 0.0, 0.1667, 0.1121], ["C", 0.1667, 0.6667, 0.1261], ["C", 0.3333, 0.0, 0.1261], ["C", 0.1667, 0.1667, 0.1261], ["C", 0.3333, 0.5, 0.1261], ["C", 0.5, 0.8333, 0.1261], ["C", 0.5, 0.3333, 0.1261], ["C", 0.6667, 0.6667, 0.1261], ["C", 0.8333, 0.0, 0.1261], ["C", 0.6667, 0.1667, 0.1261], ["C", 0.8333, 0.5, 0.1261], ["C", 0.0, 0.8333, 0.1261], ["C", 0.0, 0.3333, 0.1261], ["Si", 0.1667, 0.6667, 0.1681], ["Si", 0.3333, 0.0, 0.1681], ["Si", 0.1667, 0.1667, 0.1681], ["Si", 0.3333, 0.5, 0.1681], ["Si", 0.5, 0.8333, 0.1681], ["Si", 0.5, 0.3333, 0.1681], ["Si", 0.6667, 0.6667, 0.1681], ["Si", 0.8333, 0.0, 0.1681], ["Si", 0.6667, 0.1667, 0.1681], ["Si", 0.8333, 0.5, 0.1681], ["Si", 0.0, 0.8333, 0.1681], ["Si", 0.0, 0.3333, 0.1681], ["C", 1.0, 0.5, 0.182], ["C", 0.1667, 0.8333, 0.182], ["C", 0.0, 0.0, 0.182], ["C", 0.1667, 0.3333, 0.182], ["C", 0.3333, 0.6667, 0.182], ["C", 0.3333, 0.1667, 0.182], ["C", 0.5, 0.5, 0.182], ["C", 0.6667, 0.8333, 0.182], ["C", 0.5, 1.0, 0.182], ["C", 0.6667, 0.3333, 0.182], ["C", 0.8333, 0.6667, 0.182], ["C", 0.8333, 0.1667, 0.182], ["Si", 1.0, 0.5, 0.2242], ["Si", 0.1667, 0.8333, 0.2242], ["Si", 0.0, 0.0, 0.2242], ["Si", 0.1667, 0.3333, 0.2242], ["Si", 0.3333, 0.6667, 0.2242], ["Si", 0.3333, 0.1667, 0.2242], ["Si", 0.5, 0.5, 0.2242], ["Si", 0.6667, 0.8333, 0.2242], ["Si", 0.5, 1.0, 0.2242], ["Si", 0.6667, 0.3333, 0.2242], ["Si", 0.8333, 0.6667, 0.2242], ["Si", 0.8333, 0.1667, 0.2242], ["C", 0.1667, 0.6667, 0.2382], ["C", 0.3333, 0.0, 0.2382], ["C", 0.1667, 0.1667, 0.2382], ["C", 0.3333, 0.5, 0.2382], ["C", 0.5, 0.8333, 0.2382], ["C", 0.5, 0.3333, 0.2382], ["C", 0.6667, 0.6667, 0.2382], ["C", 0.8333, 0.0, 0.2382], ["C", 0.6667, 0.1667, 0.2382], ["C", 0.8333, 0.5, 0.2382], ["C", 0.0, 0.8333, 0.2382], ["C", 0.0, 0.3333, 0.2382], ["H", 0.1667, 0.6667, 0.262], ["H", 0.3333, 0.0, 0.262], ["H", 0.1667, 0.1667, 0.262], ["H", 0.3333, 0.5, 0.262], ["H", 0.5, 0.8333, 0.262], ["H", 0.5, 0.3333, 0.262], ["H", 0.6667, 0.6667, 0.262], ["H", 0.8333, 0.0, 0.262], ["H", 0.6667, 0.1667, 0.262], ["H", 0.8333, 0.5, 0.262], ["H", 0.0, 0.8333, 0.262], ["H", 0.0, 0.3333, 0.262], ["O", 0.5795, 0.7356, 0.9064], ["Al", 0.0204, 0.1643, 0.6707], ["Al", 0.8459, 0.3654, 0.6736], ["O", 0.0893, 0.4473, 0.8236], ["Al", 0.1888, 0.8156, 0.7155], ["Al", 0.7489, 0.2175, 0.8871], ["O", 0.5338, 0.8607, 0.7], ["N", 0.478, 0.2602, 0.7182], ["O", 0.2753, 0.9685, 0.9085], ["Al", 0.154, 0.173, 0.946], ["Mg", 0.3141, 0.3835, 0.8912], ["O", 0.4964, 0.5064, 0.9643], ["O", 0.6597, 0.8608, 0.9615], ["O", 0.9981, 0.4968, 0.6464], ["O", 0.5998, 0.3852, 0.798], ["O", 0.9983, 0.9667, 0.8027], ["O", 0.8031, 0.493, 0.6928], ["Mg", 0.9971, 0.0041, 0.7251], ["O", 0.3214, 0.6484, 0.9624], ["Al", 0.3231, 0.9995, 0.9465], ["Al", 0.4977, 0.3557, 0.948], ["O", 0.687, 0.3375, 0.8915], ["Al", 0.9069, 0.8269, 0.88], ["Al", 0.8335, 0.8507, 0.6664], ["O", 0.0793, 0.8801, 0.8623], ["O", 0.1703, 0.8389, 0.6445], ["N", 0.2137, 0.0607, 0.7607], ["Mg", 0.5846, 0.6836, 0.8552], ["Mg", 0.1246, 0.1562, 0.784], ["O", 0.7408, 0.9872, 0.8063], ["Mg", 0.2223, 0.0752, 0.8802], ["O", 0.6055, 0.8497, 0.7559], ["O", 0.1934, 0.7131, 0.8564], ["N", 0.1515, 0.3283, 0.9624], ["Al", 0.1501, 0.483, 0.9461], ["N", 0.7853, 0.4075, 0.7525], ["Al", 0.5463, 0.3593, 0.8789], ["O", 0.3882, 0.8053, 0.9094], ["O", 0.4904, 0.0047, 0.9624], ["O", 0.8363, 0.6904, 0.9634], ["Al", 0.1761, 0.9913, 0.6619], ["O", 0.8635, 0.1839, 0.6483], ["Mg", 0.6951, 0.0274, 0.6735], ["Mg", 0.3354, 0.3326, 0.6718], ["Al", 0.5209, 0.9298, 0.7357], ["O", 0.4807, 0.3936, 0.9114], ["O", 0.6851, 0.849, 0.6466], ["Al", 0.6709, 0.2666, 0.787], ["O", 0.6657, 0.0504, 0.909], ["O", 0.525, 0.4955, 0.6499], ["N", 0.143, 0.792, 0.7952], ["O", 0.3485, 0.5201, 0.8556], ["O", 0.9079, 0.8204, 0.7487], ["O", 0.7388, 0.6992, 0.6933], ["O", 0.8626, 0.0028, 0.6925], ["Mg", 0.9546, 0.495, 0.7971], ["Al", 0.0838, 0.3123, 0.7287], ["O", 0.5311, 0.5796, 0.7475], ["Al", 0.7048, 0.5441, 0.6681], ["O", 0.5305, 0.0846, 0.8013], ["O", 0.2389, 0.7166, 0.6912], ["O", 0.8336, 0.6872, 0.6445], ["O", 0.014, 0.0129, 0.963], ["Al", 0.0763, 0.7587, 0.8336], ["Al", 0.7058, 0.5536, 0.8197], ["O", 0.8607, 0.6801, 0.9039], ["N", 0.0107, 0.0008, 0.6484], ["O", 0.3749, 0.2502, 0.861], ["Al", 0.8705, 0.9662, 0.8263], ["Mg", 0.2161, 0.6902, 0.7659], ["N", 0.526, 0.8514, 0.8502], ["Mg", 0.7819, 0.0638, 0.7668], ["O", 0.32, 0.6501, 0.6475], ["Al", 0.0507, 0.8832, 0.7752], ["O", 0.6991, 0.2072, 0.6914], ["Al", 0.6552, 0.2685, 0.7251], ["N", 0.3359, 0.165, 0.6493], ["Al", 0.5553, 0.8799, 0.8893], ["Al", 0.6115, 0.0113, 0.8265], ["O", 0.8123, 0.166, 0.9636], ["Al", 0.6616, 0.0238, 0.948], ["Al", 0.4016, 0.8178, 0.6698], ["O", 0.6109, 0.5043, 0.8539], ["Mg", 0.6211, 0.7419, 0.7195], ["Mg", 0.8402, 0.637, 0.7275], ["O", 0.3543, 0.6482, 0.7915], ["O", 0.6876, 0.3581, 0.6465], ["Mg", 0.9912, 0.6823, 0.9415], ["O", 0.9704, 0.1387, 0.844], ["N", 0.1694, 0.2303, 0.7045], ["O", 0.0144, 0.5141, 0.9631], ["N", 0.501, 0.9886, 0.6502], ["Al", 0.279, 0.1339, 0.7227], ["O", 0.7984, 0.8116, 0.8493], ["O", 0.643, 0.3397, 0.9626], ["Mg", 0.4965, 0.3901, 0.7575], ["O", 0.2814, 0.3493, 0.794], ["Mg", 0.337, 0.9918, 0.782], ["O", 0.2571, 0.5104, 0.9131], ["O", 0.8911, 0.6009, 0.8271], ["O", 0.1753, 0.843, 0.9636], ["O", 0.1621, 0.1904, 0.9062], ["Mg", 0.147, 0.5087, 0.8745], ["Al", 0.1445, 0.5444, 0.6722], ["N", 0.0117, 0.3985, 0.6992], ["O", 0.637, 0.1116, 0.7467], ["Mg", 0.3423, 0.6895, 0.8347], ["Mg", 0.5141, 0.1759, 0.67], ["N", 0.9448, 0.336, 0.8808], ["O", 0.1636, 0.332, 0.6481], ["N", 0.1068, 0.4614, 0.7586], ["O", 0.3384, 0.8693, 0.7433], ["O", 0.9802, 0.154, 0.7523], ["O", 0.0455, 0.6665, 0.7338], ["O", 0.0846, 0.6332, 0.9091], ["Mg", 0.4075, 0.3961, 0.8292], ["Al", 0.202, 0.458, 0.7925], ["Mg", 0.8843, 0.5151, 0.8901], ["Al", 0.9145, 0.2726, 0.8388], ["Al", 0.4147, 0.6677, 0.9272], ["Al", 0.5325, 0.6846, 0.7779], ["O", 0.604, 0.6384, 0.8082], ["O", 0.8277, 0.2897, 0.8048], ["Mg", 0.7703, 0.7859, 0.9324], ["Mg", 0.9739, 0.1455, 0.8889], ["Al", 0.2268, 0.793, 0.8938], ["O", 0.8877, 0.9473, 0.9032], ["Al", 0.9697, 0.4739, 0.7343], ["N", 0.3298, 0.1714, 0.9597], ["N", 0.1702, 0.9614, 0.7014], ["O", 0.7151, 0.1499, 0.8515]]}, "structure_after_r2scan": {"lattice_angstrom": [[9.228, 5.328, 0.0], [-9.228, 5.328, 0.0], [0.0, 0.0, 44.929]], "sites_fractional": [["Si", 0.0024, 0.4994, 0.6092], ["Si", 0.1707, 0.8322, 0.6086], ["Si", 0.0059, 0.0001, 0.6101], ["Si", 0.1692, 0.3317, 0.6109], ["Si", 0.3357, 0.6611, 0.6093], ["Si", 0.338, 0.1647, 0.6116], ["Si", 0.5089, 0.4979, 0.6121], ["Si", 0.6714, 0.8342, 0.61], ["Si", 0.4994, 0.9943, 0.6125], ["Si", 0.672, 0.3343, 0.6097], ["Si", 0.8394, 0.6711, 0.608], ["Si", 0.8407, 0.1679, 0.6109], ["C", 0.1699, 0.6637, 0.5959], ["C", 0.3379, 0.9995, 0.5957], ["C", 0.171, 0.1678, 0.5965], ["C", 0.3389, 0.4961, 0.5975], ["C", 0.5021, 0.83, 0.5968], ["C", 0.5046, 0.3326, 0.5966], ["C", 0.6687, 0.6661, 0.5962], ["C", 0.8378, 0.0011, 0.5963], ["C", 0.6703, 0.1649, 0.5979], ["C", 0.8375, 0.5015, 0.5959], ["C", 0.0044, 0.8343, 0.5948], ["C", 0.0042, 0.3337, 0.5962], ["Si", 0.1671, 0.6662, 0.5538], ["Si", 0.3346, 0.0004, 0.5542], ["Si", 0.1673, 0.1668, 0.5544], ["Si", 0.3347, 0.4987, 0.5544], ["Si", 0.5001, 0.8329, 0.5543], ["Si", 0.5004, 0.333, 0.5544], ["Si", 0.666, 0.6661, 0.554], ["Si", 0.8342, 0.0005, 0.5542], ["Si", 0.6667, 0.1658, 0.5548], ["Si", 0.834, 0.5002, 0.5537], ["Si", 0.0008, 0.834, 0.5535], ["Si", 0.0006, 0.3329, 0.554], ["C", 0.1667, 0.5, 0.54], ["C", 0.3333, 0.8333, 0.54], ["C", 0.1667, 1.0, 0.54], ["C", 0.3333, 0.3333, 0.54], ["C", 0.5, 0.6667, 0.54], ["C", 0.5, 0.1667, 0.54], ["C", 0.6667, 0.5, 0.54], ["C", 0.8333, 0.8333, 0.54], ["C", 0.6667, 1.0, 0.54], ["C", 0.8333, 0.3333, 0.54], ["C", 0.0, 0.6667, 0.54], ["C", 0.0, 0.1667, 0.54], ["Si", 0.1667, 0.5, 0.4979], ["Si", 0.3333, 0.8333, 0.4979], ["Si", 0.1667, 1.0, 0.4979], ["Si", 0.3333, 0.3333, 0.4979], ["Si", 0.5, 0.6667, 0.4979], ["Si", 0.5, 0.1667, 0.4979], ["Si", 0.6667, 0.5, 0.4979], ["Si", 0.8333, 0.8333, 0.4979], ["Si", 0.6667, 1.0, 0.4979], ["Si", 0.8333, 0.3333, 0.4979], ["Si", 0.0, 0.6667, 0.4979], ["Si", 0.0, 0.1667, 0.4979], ["C", 0.1667, 0.6667, 0.4838], ["C", 0.3333, 0.0, 0.4838], ["C", 0.1667, 0.1667, 0.4838], ["C", 0.3333, 0.5, 0.4838], ["C", 0.5, 0.8333, 0.4838], ["C", 0.5, 0.3333, 0.4838], ["C", 0.6667, 0.6667, 0.4838], ["C", 0.8333, 0.0, 0.4838], ["C", 0.6667, 0.1667, 0.4838], ["C", 0.8333, 0.5, 0.4838], ["C", 0.0, 0.8333, 0.4838], ["C", 0.0, 0.3333, 0.4838], ["Si", 0.1667, 0.6667, 0.4418], ["Si", 0.3333, 0.0, 0.4418], ["Si", 0.1667, 0.1667, 0.4418], ["Si", 0.3333, 0.5, 0.4418], ["Si", 0.5, 0.8333, 0.4418], ["Si", 0.5, 0.3333, 0.4418], ["Si", 0.6667, 0.6667, 0.4418], ["Si", 0.8333, 0.0, 0.4418], ["Si", 0.6667, 0.1667, 0.4418], ["Si", 0.8333, 0.5, 0.4418], ["Si", 0.0, 0.8333, 0.4418], ["Si", 0.0, 0.3333, 0.4418], ["C", 1.0, 0.5, 0.4279], ["C", 0.1667, 0.8333, 0.4279], ["C", 0.0, 0.0, 0.4279], ["C", 0.1667, 0.3333, 0.4279], ["C", 0.3333, 0.6667, 0.4279], ["C", 0.3333, 0.1667, 0.4279], ["C", 0.5, 0.5, 0.4279], ["C", 0.6667, 0.8333, 0.4279], ["C", 0.5, 1.0, 0.4279], ["C", 0.6667, 0.3333, 0.4279], ["C", 0.8333, 0.6667, 0.4279], ["C", 0.8333, 0.1667, 0.4279], ["Si", 1.0, 0.5, 0.3858], ["Si", 0.1667, 0.8333, 0.3858], ["Si", 0.0, 0.0, 0.3858], ["Si", 0.1667, 0.3333, 0.3858], ["Si", 0.3333, 0.6667, 0.3858], ["Si", 0.3333, 0.1667, 0.3858], ["Si", 0.5, 0.5, 0.3858], ["Si", 0.6667, 0.8333, 0.3858], ["Si", 0.5, 1.0, 0.3858], ["Si", 0.6667, 0.3333, 0.3858], ["Si", 0.8333, 0.6667, 0.3858], ["Si", 0.8333, 0.1667, 0.3858], ["C", 0.1667, 0.6667, 0.3717], ["C", 0.3333, 0.0, 0.3717], ["C", 0.1667, 0.1667, 0.3717], ["C", 0.3333, 0.5, 0.3717], ["C", 0.5, 0.8333, 0.3717], ["C", 0.5, 0.3333, 0.3717], ["C", 0.6667, 0.6667, 0.3717], ["C", 0.8333, 0.0, 0.3717], ["C", 0.6667, 0.1667, 0.3717], ["C", 0.8333, 0.5, 0.3717], ["C", 0.0, 0.8333, 0.3717], ["C", 0.0, 0.3333, 0.3717], ["H", 0.1667, 0.6667, 0.3479], ["H", 0.3333, 0.0, 0.3479], ["H", 0.1667, 0.1667, 0.3479], ["H", 0.3333, 0.5, 0.3479], ["H", 0.5, 0.8333, 0.3479], ["H", 0.5, 0.3333, 0.3479], ["H", 0.6667, 0.6667, 0.3479], ["H", 0.8333, 0.0, 0.3479], ["H", 0.6667, 0.1667, 0.3479], ["H", 0.8333, 0.5, 0.3479], ["H", 0.0, 0.8333, 0.3479], ["H", 0.0, 0.3333, 0.3479], ["Si", 0.9953, 0.4978, 0.0006], ["Si", 0.162, 0.8315, 0.0009], ["Si", 0.9985, 0.0009, 0.9992], ["Si", 0.158, 0.3309, 0.9986], ["Si", 0.3273, 0.6614, 0.9996], ["Si", 0.3286, 0.1676, 0.9994], ["Si", 0.4937, 0.503, 0.9998], ["Si", 0.664, 0.8371, 0.9997], ["Si", 0.4947, 0.0012, 0.001], ["Si", 0.6618, 0.3357, 0.999], ["Si", 0.8301, 0.6696, 0.9993], ["Si", 0.8287, 0.1677, 0.9995], ["C", 0.164, 0.666, 0.014], ["C", 0.3294, 0.0006, 0.0137], ["C", 0.1638, 0.1671, 0.0138], ["C", 0.3277, 0.4985, 0.0141], ["C", 0.4949, 0.8328, 0.0129], ["C", 0.4953, 0.3353, 0.0135], ["C", 0.6627, 0.6692, 0.0129], ["C", 0.8312, 0.0009, 0.0134], ["C", 0.6617, 0.1679, 0.0136], ["C", 0.8295, 0.5012, 0.0132], ["C", 0.9972, 0.8338, 0.014], ["C", 0.994, 0.3321, 0.0142], ["Si", 0.1663, 0.6662, 0.056], ["Si", 0.3327, 0.0005, 0.0561], ["Si", 0.1665, 0.1671, 0.0557], ["Si", 0.3321, 0.4992, 0.0558], ["Si", 0.499, 0.8328, 0.0558], ["Si", 0.4987, 0.3336, 0.0557], ["Si", 0.6661, 0.6673, 0.0556], ["Si", 0.8334, 0.0002, 0.0556], ["Si", 0.666, 0.1672, 0.0558], ["Si", 0.8326, 0.5, 0.0556], ["Si", 0.9995, 0.8334, 0.0559], ["Si", 0.9988, 0.3327, 0.0559], ["C", 0.1667, 0.5, 0.0699], ["C", 0.3333, 0.8333, 0.0699], ["C", 0.1667, 1.0, 0.0699], ["C", 0.3333, 0.3333, 0.0699], ["C", 0.5, 0.6667, 0.0699], ["C", 0.5, 0.1667, 0.0699], ["C", 0.6667, 0.5, 0.0699], ["C", 0.8333, 0.8333, 0.0699], ["C", 0.6667, 1.0, 0.0699], ["C", 0.8333, 0.3333, 0.0699], ["C", 0.0, 0.6667, 0.0699], ["C", 0.0, 0.1667, 0.0699], ["Si", 0.1667, 0.5, 0.1121], ["Si", 0.3333, 0.8333, 0.1121], ["Si", 0.1667, 1.0, 0.1121], ["Si", 0.3333, 0.3333, 0.1121], ["Si", 0.5, 0.6667, 0.1121], ["Si", 0.5, 0.1667, 0.1121], ["Si", 0.6667, 0.5, 0.1121], ["Si", 0.8333, 0.8333, 0.1121], ["Si", 0.6667, 1.0, 0.1121], ["Si", 0.8333, 0.3333, 0.1121], ["Si", 0.0, 0.6667, 0.1121], ["Si", 0.0, 0.1667, 0.1121], ["C", 0.1667, 0.6667, 0.1261], ["C", 0.3333, 0.0, 0.1261], ["C", 0.1667, 0.1667, 0.1261], ["C", 0.3333, 0.5, 0.1261], ["C", 0.5, 0.8333, 0.1261], ["C", 0.5, 0.3333, 0.1261], ["C", 0.6667, 0.6667, 0.1261], ["C", 0.8333, 0.0, 0.1261], ["C", 0.6667, 0.1667, 0.1261], ["C", 0.8333, 0.5, 0.1261], ["C", 0.0, 0.8333, 0.1261], ["C", 0.0, 0.3333, 0.1261], ["Si", 0.1667, 0.6667, 0.1681], ["Si", 0.3333, 0.0, 0.1681], ["Si", 0.1667, 0.1667, 0.1681], ["Si", 0.3333, 0.5, 0.1681], ["Si", 0.5, 0.8333, 0.1681], ["Si", 0.5, 0.3333, 0.1681], ["Si", 0.6667, 0.6667, 0.1681], ["Si", 0.8333, 0.0, 0.1681], ["Si", 0.6667, 0.1667, 0.1681], ["Si", 0.8333, 0.5, 0.1681], ["Si", 0.0, 0.8333, 0.1681], ["Si", 0.0, 0.3333, 0.1681], ["C", 1.0, 0.5, 0.182], ["C", 0.1667, 0.8333, 0.182], ["C", 0.0, 0.0, 0.182], ["C", 0.1667, 0.3333, 0.182], ["C", 0.3333, 0.6667, 0.182], ["C", 0.3333, 0.1667, 0.182], ["C", 0.5, 0.5, 0.182], ["C", 0.6667, 0.8333, 0.182], ["C", 0.5, 1.0, 0.182], ["C", 0.6667, 0.3333, 0.182], ["C", 0.8333, 0.6667, 0.182], ["C", 0.8333, 0.1667, 0.182], ["Si", 1.0, 0.5, 0.2242], ["Si", 0.1667, 0.8333, 0.2242], ["Si", 0.0, 0.0, 0.2242], ["Si", 0.1667, 0.3333, 0.2242], ["Si", 0.3333, 0.6667, 0.2242], ["Si", 0.3333, 0.1667, 0.2242], ["Si", 0.5, 0.5, 0.2242], ["Si", 0.6667, 0.8333, 0.2242], ["Si", 0.5, 1.0, 0.2242], ["Si", 0.6667, 0.3333, 0.2242], ["Si", 0.8333, 0.6667, 0.2242], ["Si", 0.8333, 0.1667, 0.2242], ["C", 0.1667, 0.6667, 0.2382], ["C", 0.3333, 0.0, 0.2382], ["C", 0.1667, 0.1667, 0.2382], ["C", 0.3333, 0.5, 0.2382], ["C", 0.5, 0.8333, 0.2382], ["C", 0.5, 0.3333, 0.2382], ["C", 0.6667, 0.6667, 0.2382], ["C", 0.8333, 0.0, 0.2382], ["C", 0.6667, 0.1667, 0.2382], ["C", 0.8333, 0.5, 0.2382], ["C", 0.0, 0.8333, 0.2382], ["C", 0.0, 0.3333, 0.2382], ["H", 0.1667, 0.6667, 0.262], ["H", 0.3333, 0.0, 0.262], ["H", 0.1667, 0.1667, 0.262], ["H", 0.3333, 0.5, 0.262], ["H", 0.5, 0.8333, 0.262], ["H", 0.5, 0.3333, 0.262], ["H", 0.6667, 0.6667, 0.262], ["H", 0.8333, 0.0, 0.262], ["H", 0.6667, 0.1667, 0.262], ["H", 0.8333, 0.5, 0.262], ["H", 0.0, 0.8333, 0.262], ["H", 0.0, 0.3333, 0.262], ["O", 0.5902, 0.7094, 0.9088], ["Al", 0.0202, 0.1583, 0.672], ["Al", 0.846, 0.3522, 0.6731], ["O", 0.0814, 0.4104, 0.822], ["Al", 0.192, 0.7998, 0.7151], ["Al", 0.7483, 0.1861, 0.886], ["O", 0.5346, 0.8531, 0.7002], ["N", 0.4781, 0.2478, 0.7185], ["O", 0.2713, 0.9338, 0.9087], ["Al", 0.152, 0.1682, 0.9459], ["Mg", 0.3192, 0.3584, 0.891], ["O", 0.4902, 0.5022, 0.9626], ["O", 0.658, 0.8516, 0.9621], ["O", 0.9987, 0.4899, 0.6466], ["O", 0.5929, 0.3449, 0.7961], ["O", 0.9991, 0.9419, 0.8026], ["O", 0.8022, 0.4805, 0.6928], ["Mg", 0.9943, 0.9835, 0.7258], ["O", 0.3178, 0.6382, 0.9625], ["Al", 0.3186, 0.9877, 0.9463], ["Al", 0.4984, 0.3483, 0.9478], ["O", 0.6874, 0.3056, 0.8922], ["Al", 0.9082, 0.7901, 0.8795], ["Al", 0.8337, 0.8432, 0.6666], ["O", 0.077, 0.8516, 0.8603], ["O", 0.1681, 0.8326, 0.6443], ["N", 0.2138, 0.0392, 0.7606], ["Mg", 0.5848, 0.6514, 0.8523], ["Mg", 0.1232, 0.1316, 0.7841], ["O", 0.7332, 0.9446, 0.8069], ["Mg", 0.2174, 0.0415, 0.8803], ["O", 0.6059, 0.8348, 0.7558], ["O", 0.1842, 0.6741, 0.8588], ["N", 0.1444, 0.324, 0.9611], ["Al", 0.1454, 0.4841, 0.9428], ["N", 0.7974, 0.3956, 0.7521], ["Al", 0.5504, 0.3319, 0.8788], ["O", 0.398, 0.7769, 0.9115], ["O", 0.4876, 0.9981, 0.9622], ["O", 0.8375, 0.6835, 0.9633], ["Al", 0.1759, 0.9838, 0.662], ["O", 0.8609, 0.18, 0.6485], ["Mg", 0.6942, 0.0177, 0.6734], ["Mg", 0.3371, 0.3235, 0.6725], ["Al", 0.524, 0.9192, 0.7366], ["O", 0.4901, 0.3786, 0.9106], ["O", 0.6869, 0.8442, 0.6467], ["Al", 0.6587, 0.2217, 0.7853], ["O", 0.6698, 0.0224, 0.9084], ["O", 0.5264, 0.4903, 0.6499], ["N", 0.1493, 0.7724, 0.7959], ["O", 0.3438, 0.4856, 0.8538], ["O", 0.9101, 0.7995, 0.7489], ["O", 0.7389, 0.69, 0.6932], ["O", 0.8634, 0.9949, 0.6929], ["Mg", 0.9423, 0.4488, 0.7929], ["Al", 0.0846, 0.2944, 0.7293], ["O", 0.5245, 0.5611, 0.7468], ["Al", 0.7071, 0.536, 0.668], ["O", 0.5238, 0.0448, 0.8024], ["O", 0.2391, 0.6978, 0.6907], ["O", 0.8343, 0.6815, 0.6446], ["O", 0.01, 0.0084, 0.9629], ["Al", 0.0718, 0.7239, 0.8331], ["Al", 0.7024, 0.515, 0.8173], ["O", 0.8806, 0.6473, 0.9029], ["N", 0.0112, 0.9967, 0.6488], ["O", 0.3753, 0.2188, 0.8622], ["Al", 0.8686, 0.9311, 0.8265], ["Mg", 0.2168, 0.6715, 0.766], ["N", 0.5252, 0.8175, 0.8517], ["Mg", 0.7894, 0.058, 0.7707], ["O", 0.3242, 0.6447, 0.6467], ["Al", 0.0526, 0.8589, 0.7755], ["O", 0.699, 0.1962, 0.6921], ["Al", 0.6595, 0.2645, 0.7251], ["N", 0.3352, 0.1582, 0.6494], ["Al", 0.5591, 0.8442, 0.8906], ["Al", 0.608, 0.9749, 0.8273], ["O", 0.8034, 0.154, 0.9636], ["Al", 0.6551, 0.0096, 0.9477], ["Al", 0.4016, 0.808, 0.6699], ["O", 0.6087, 0.4684, 0.8517], ["Mg", 0.6161, 0.7261, 0.7193], ["Mg", 0.8411, 0.6167, 0.7283], ["O", 0.3561, 0.6266, 0.792], ["O", 0.687, 0.3506, 0.6467], ["Mg", 0.9902, 0.6662, 0.942], ["O", 0.966, 0.1061, 0.8435], ["N", 0.1709, 0.2165, 0.7047], ["O", 0.0068, 0.5037, 0.9643], ["N", 0.4996, 0.9807, 0.6505], ["Al", 0.2794, 0.1174, 0.7228], ["O", 0.797, 0.7765, 0.8495], ["O", 0.6447, 0.3391, 0.963], ["Mg", 0.4794, 0.3676, 0.7588], ["O", 0.2864, 0.3276, 0.7922], ["Mg", 0.3345, 0.9674, 0.7825], ["O", 0.2696, 0.4887, 0.9128], ["O", 0.8884, 0.5647, 0.8231], ["O", 0.171, 0.8358, 0.964], ["O", 0.163, 0.169, 0.9061], ["Mg", 0.1511, 0.4681, 0.8717], ["Al", 0.1479, 0.5241, 0.6709], ["N", 0.0135, 0.3797, 0.6983], ["O", 0.6323, 0.1036, 0.7491], ["Mg", 0.3405, 0.6668, 0.835], ["Mg", 0.5123, 0.1667, 0.6707], ["N", 0.9453, 0.3057, 0.8801], ["O", 0.1645, 0.3346, 0.6489], ["N", 0.11, 0.4432, 0.7581], ["O", 0.34, 0.8524, 0.7431], ["O", 0.9817, 0.1358, 0.753], ["O", 0.051, 0.6514, 0.7335], ["O", 0.0989, 0.5959, 0.9147], ["Mg", 0.4028, 0.3589, 0.8291], ["Al", 0.2055, 0.4367, 0.7918], ["Mg", 0.8942, 0.4751, 0.8935], ["Al", 0.911, 0.2393, 0.8373], ["Al", 0.4258, 0.6339, 0.9305], ["Al", 0.536, 0.6679, 0.7778], ["O", 0.606, 0.6066, 0.8062], ["O", 0.8223, 0.2385, 0.8005], ["Mg", 0.7777, 0.7855, 0.9342], ["Mg", 0.9742, 0.1152, 0.8881], ["Al", 0.2351, 0.7561, 0.8966], ["O", 0.8986, 0.9175, 0.9023], ["Al", 0.9766, 0.4604, 0.7328], ["N", 0.3284, 0.1642, 0.9593], ["N", 0.1733, 0.9469, 0.7011], ["O", 0.7149, 0.1242, 0.85]]}, "definitions": "The barrier for holes is the channel's valence edge less the insulator's, and that for electrons is the insulator's conduction edge less the channel's. By our own rule, the glass's valence edge passes over one filled level for every 20 anions, which in oxides usually puts it 0.2 to 0.7 eV under the highest, and with nitrogen can put it further. Its conduction edge passes over up to as many empty levels that are spread over fewer than ten atoms.", "run_times": ["r²SCAN and HSE06 on the channel's crystal (8 atoms): 8 s on 16 vCPUs (Intel Xeon).", "melt, quench and vibrations of the glass with PET-MAD, 6 runs (131 atoms): 2,327 to 3,266 s each on 4 vCPUs (AMD EPYC).", "r²SCAN relaxation of the glass in the DFT code, 6 runs (131 atoms): 96 to 586 s each on 16 vCPUs (AMD EPYC, Intel Xeon).", "levels of the glass in the DFT code, once with HSE06 and twice with dielectric-dependent PBE0, 6 runs (131 atoms): 287 to 531 s each on 16 vCPUs (AMD EPYC, Intel Xeon).", "melt and quench of the insulator on the channel with PET-MAD, 10 runs (299 atoms): 925 to 2,479 s each on 16 vCPUs (AMD EPYC, Intel Xeon).", "r²SCAN relaxation of the stack in the DFT code, 10 runs (395 atoms): 155 to 489 s each on 16 vCPUs (AMD EPYC, Intel Xeon)."]}